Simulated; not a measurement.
{"formula": "C16H12MnN8", "space_group": "C2/c", "property": "magnetic ordering temperature, exchange couplings and magnons", "method": {"name": "r²SCAN+rVV10 fit to collinear orders' energies, with a classical Monte Carlo", "program": "The DFT code and UppASD 6.0.2", "known_error": "On insulators in our tests, it came within a quarter of the measured ordering temperature for 8 of 17, and was mostly too high."}, "notes": ["These values belong to the calculated collinear order, which may well not be the real one, and another order would have others.", "The couplings are from the energies of collinear orders, with the relaxed crystal held. 8 runs were made, in cells of up to 148 atoms. The k-meshes have 8 to 16 points.", "The Curie–Weiss temperature is much rougher than an ordering temperature, and can have the wrong sign where couplings compete.", "A coupling's neighbours are the number of such pairs that an atom of its first site has, on average.", "With the same couplings, quantum spins S would have mean-field and Curie–Weiss temperatures (S + 1)/S times as large as these classical ones.", "For Cr, Mn, Fe and Ni, r²SCAN's couplings are about 1.2 to 2.2 times too strong (judging by Alaei et al., arXiv:2504.15764). Classical spins order too low, which partly hides that in the temperature.", "The remaining notes are on the crystal's structure and ground state.", "Without a U, the gap in r²SCAN+rVV10 of a compound with moments on an open d shell can be several times too narrow.", "r²SCAN+rVV10 can choose the wrong magnetic order, or give one to a crystal that really has none."], "caution": "Some of these results are doubtful; see the notes after them.", "values": {"neel_temperature_K": null, "mean_field_temperature_K": 9.6, "curie_weiss_temperature_K": -9.6, "model_keeps_the_order": true, "magnon_bandwidth_meV": 0.99, "fastest_magnon_speed_km_per_s": 1.1, "mean_spins_with_what_they_induce_μB": {"Mn": 5.0}, "chief_couplings": [{"pair": "Mn–Mn", "distance_Å": 7.44, "neighbours": 2, "spins": "opposed", "J_meV": -1.24}]}, "structure": {"cell": {"a": 16.595, "b": 9.605, "c": 11.825, "beta": 119.59}, "sites": [["Mn", "4c", 0.25, 0.25, 0], ["C", "8f", 0.044, 0.1622, 0.9503], ["C", "8f", 0.0516, 0.1529, 0.2707], ["C", "8f", 0.104, 0.282, 0.3395], ["C", "8f", 0.0847, 0.3592, 0.4232], ["C", "8f", 0.1098, 0.1744, 0.6998], ["C", "8f", 0.1346, 0.4792, 0.4799], ["C", "8f", 0.1752, 0.3303, 0.3195], ["C", "8f", 0.2206, 0.4527, 0.378], ["N", "8f", 0.0407, 0.1229, 0.5971], ["N", "8f", 0.123, 0.1905, 1.0033], ["N", "8f", 0.178, 0.2119, 0.791], ["N", "8f", 0.2006, 0.4721, 0.9564], ["H", "8f", 0.0612, 0.1354, 0.187], ["H", "8f", 0.0301, 0.328, 0.4429], ["H", "8f", 0.0842, 0.0634, 0.3351], ["H", "8f", 0.1209, 0.5412, 0.5452], ["H", "8f", 0.194, 0.2749, 0.256], ["H", "8f", 0.2742, 0.5053, 0.8606]], "relaxed_in": "r²SCAN+rVV10", "starting_structure": "a measured one from the Crystallography Open Database"}, "ground_state": {"method": "r²SCAN+rVV10", "program": "dft", "energy_above_hull_meV_per_atom": 234, "magnetic_order": "antiferromagnetic"}, "notes_on_the_results": {"notes": ["They are fitted to E = −Σ J e·e over pairs of unit vectors, so a positive J favours parallel spins. There are 2 couplings, out to 7.6 Å, which take in those of longer bonds. Of the couplings, 1 is too small to tell from none, and taken as none. The fit misses the energies by 0.02 meV per spin, where those energies span 2.5 meV per spin.", "All of one atom's couplings add up to: Mn +2.47 meV. In such a sum each counts as positive where it favours this order. In the model, parallel spins lie 2.5 meV per spin above this order, with the structure held.", "In the model this order is stable against every small turn, so no spiral, canting or other order lies lower.", "In a classical Monte Carlo (UppASD) it orders at 0.33 K, against 9.6 K in mean field. Its couplings of over a twentieth of the strongest join the spins only into chains. The Monte Carlo's figure then rests on what little holds the order together, and on the shape of the sample that was simulated, so it isn't given as a value. Whether and where the real crystal orders would also depend on quantum fluctuations and on the anisotropy, which is left out.", "The magnons are from linear spin-wave theory without anisotropy. The long waves' speed in the slowest direction couldn't be settled.", "The remaining notes are on the crystal's structure and ground state.", "The crystal's relaxation moved far from the starting structure.", "Its volume ends 8% smaller and its cell's c ends 10% shorter than in the measured structure from which it began. The calculation leaves out thermal and zero-point expansion."]}, "run_times": {"this_property": ["r²SCAN+rVV10 single point, 8 runs (spin-polarised): from 13 s (74 atoms, 16 k-points) to 30 s (148 atoms, 8 k-points) on 16 vCPUs (AMD EPYC), summing to 3.4 min.", "UppASD, classical Heisenberg Monte Carlo temperature scan with the model's ground state and spin waves (2 spins and 2 couplings per cell, supercells of some thousands of spins): 23 s on 16 vCPUs (AMD EPYC).", "Together these used 60 vCPU-minutes."]}}